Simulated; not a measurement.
{"formula": "LiH", "space_group": "Fm-3m", "property": "the electronic and static permittivities, Born charges and optical vibrations at Γ", "method": {"name": "the dielectric response, starting from the crystal as relaxed in r²SCANh", "program": "our DFT code", "run_in": "r²SCANh", "by_quantity": ["birefringence: r²SCANh, of the electrons alone, at long wavelengths; in size", "refractive index: r²SCANh, of the electrons alone, at long wavelengths"], "in_general": "Perturbation theory gives the electronic permittivity and, except in most magnets, the Born charges. Where it can't take the ground state's functional, another stands in. Harmonic vibrations give the ions' part. Against measurements, r²SCAN's electronic permittivity was typically 5% off (HSE06's 2%), at worst 31% high or 66% low, and the top frequency 3%. Across 120 crystals, r²SCAN's static permittivity was typically 4% off below 20, and 21% above. Our DFT code gives the electrons' response and force constants. A repeat uses VASP. Our own scripts take slopes where runs give only forces or Berry phases, impose symmetry and sum rules, find the modes, and apply Gonze and Lee's formulas.", "caveats": ["Our DFT code calculated the response to a field and the vibrations at Γ by perturbation theory in r²SCANh, for the relaxed crystal. The field's k-mesh was a little too coarse. So the response is corrected by two thirds of the change that r²SCAN shows from that mesh to a converged one, since HSE06's electronic permittivity changed by about that share in our tests."]}, "values": {"electronic_permittivity": 3.79, "static_permittivity": 13.3, "refractive_index": 1.948, "birefringence": 0, "lowest_optical_vibration_at_Γ_in_cm⁻¹": 607, "highest_vibration_at_Γ_without_the_longitudinal_shift_in_cm⁻¹": 607, "highest_vibration_at_Γ_with_the_longitudinal_shift_in_cm⁻¹": 1136}, "structure": {"cell": {"a": 4.002}, "sites": [["Li", "4a", 0, 0, 0], ["H", "4b", 0.5, 0.5, 0.5]], "relaxed_in": "r²SCANh", "starting_structure": "a measured one, of the deuterated compound, from the Crystallography Open Database"}, "notes_on_the_results": {"notes": ["Our DFT code calculated the response to a field and the vibrations at Γ by perturbation theory in r²SCANh, for the relaxed crystal. The field's k-mesh was a little too coarse. So the response is corrected by two thirds of the change that r²SCAN shows from that mesh to a converged one, since HSE06's electronic permittivity changed by about that share in our tests. Uncorrected, its mean is 3.78.", "Electronic permittivity ε∞, with the ions held: 3.79. Well below the gap and above the vibrations, the mean gives a refractive index of 1.948.", "Born charges in e, as means over directions: Li +1.00, H −1.00.", "Static permittivity, with the ions free and the cell held: 13.3. The ions' part comes from the vibration at 607 cm⁻¹, whose kinetic energy is 87% H and 13% Li.", "Optical vibrations at Γ, without the longitudinal shift, in cm⁻¹: 607* (×3). Those marked * are infrared-active. With the field that a long polar wave brings, the highest frequency in any direction is 1136 cm⁻¹."]}, "run_times": {"this_calculation": ["Our DFT code, r²SCANh DFPT Γ-point phonons with their ground state (2 atoms, 8×8×8 k-mesh): 7 s on 16 vCPUs (Intel Xeon).", "Our DFT code, r²SCANh single point (2 atoms, 5×5×5 k-mesh): 2 s on 16 vCPUs (Intel Xeon).", "Our DFT code, r²SCANh DFPT permittivity and Born charges with their ground state, 2 runs (2 atoms): 2 s (5×5×5 k-mesh) and 4 s (8×8×8 k-mesh) on 16 vCPUs (Intel Xeon).", "Our DFT code, r²SCAN DFPT permittivity and Born charges with their ground state, 2 runs (2 atoms, 8×8×8 k-mesh): 1 s and 5 s (10×10×10 k-mesh for the field's response in a reduced basis) on 4 vCPUs (Intel Xeon).", "Together these used 4.4 vCPU-minutes."]}}